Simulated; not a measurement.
{"step": "Si–Cl + H₂O → Si–OH + HCl, on a path that also includes another move of the atoms", "site": "a dangling bond on Si, backed by three O", "place": "4.6 Å into the amorphous SiO₂ from interface 1, the Si face, (0001), of 4H-SiC under SiO₂", "stack": "SiO₂ on the polar faces of 4H-SiC", "model": "The clean cell has 282 atoms and is 11.1 × 11.1 Å in the plane. It repeats 15 Å of 4H-SiC and 11 Å of amorphous SiO₂, with no vacuum. In the plane the 4H-SiC has r²SCAN's lattice constant (a = 3.078 Å). The film is one small, fully bonded network of about 2.2 g/cm³, which stands in for the glass. Interface 1 has 11 Si–O bonds to the film, with one C adatom on three Si. Interface 2 has eight C–Si and three C–O bonds to the film. The cell is one of 48 networks that were annealed by switching bonds under a model of springs, with eight H atoms on chosen sorts of site. The learned potential PET-MAD relaxed the lowest, and r²SCAN chose among eight for a low energy, a clean gap, a small field in the channel and a usual density. The cell was aged until 47 anneals and pushes with PET-MAD proposed nothing that r²SCAN put 0.01 eV lower. r²SCAN then relaxed its atoms and its period. A real interface has many local structures, and this is only one.", "method": "Plane-wave PAW DFT in our DFT code, with waves that fade out about a cutoff of 510 eV and end at 561, the one k-point (¼, ¼, ¼) and 0.01 eV of Gaussian smearing. A model of springs sketched routes for this step, with its possible partners and the sides from which they meet. A learned potential followed those, and proposed 4 routes. The meta-GGA r²SCAN took a single point at each one's top, and relaxed the ends of each, with all atoms free in a fixed lattice. It ran a climbing-image nudged elastic band of five inner images on 1 of them. The screened hybrid HSE06 then relaxed that route's ends and band again. The values in the double range-separated hybrid HISS are single points on HSE06's structures. The values in r²SCAN+rVV10 and the GGA RPBE are single points on r²SCAN's structures. The periodic images of each stage's fitted dipole are removed by this study's own model of layered dielectrics. Every functional's start, top and end were solved with a search for lower electronic states. This is one step at one site of one model, and another mechanism can be lower. The energies have no vibrations, tunnelling or temperature.", "known_errors": "Against 10 measured activation energies of H₂'s reaction with dangling bonds and of the H's loss, with zero-point terms, HSE06 was 0.35 eV off on average (16% of their size). That missed our marks, but beat predicting no change between like cases. The others' mean misses were: HISS 0.36 eV (17%), r²SCAN 0.39 eV (18%). At the Si and Ge of a channel, its barriers counted from H₂ in the gas were on average 0.33 eV too low (21%), and its energies to free an H atom 0.48 eV too high (18%). Some of the measured barriers count from H₂ dissolved in the oxide, which could move that first error by 0.1 eV (6%) either way. Those are all in Si, SiGe, SiC or SiO₂, and no other material's, passivant's or step's energy was checked. In 162 cases drawn at random, a wider search from another seed found a top over 0.1 eV lower in r²SCAN for 11, by up to 1.05 eV (65% of its barrier). In 124 cases, VASP's r²SCAN barrier on the same structures differed by 0.01 eV on average (0.9%). A site alone was relaxed once from the clean stack's structure, with no search for lower forms. ", "notes": ["In HSE06 the step between the relaxed ends differs from its name, as Si197–O284 also breaks.", "In HSE06 and r²SCAN the program warned that an end may lie above its minimum, which would make the barrier from it too low.", "In HSE06 the path dips at least 0.08 eV under its end on that side of the top, so the barrier from that dip is higher.", "In r²SCAN the top still has the start's bonds unstretched. They change between other images, where a top of their own wasn't climbed, and could be higher.", "In r²SCAN the path dips at least 0.06 eV under its end on that side of the top, so the barrier from that dip is higher.", "In r²SCAN another route's end, with the products placed otherwise, lies 0.12 eV under this one's, so the barrier from there is that much higher.", "The two paths differ in whether Si197–O284 changes, so some of the functionals' spread may come from that."], "conventions": "The reaction energy is the end's less the start's. Each is this route's own local minimum, with the reactants or the products side by side, and their lowest form can lie well under it. Atoms keep their numbers in the clean stack, but for added ones and the site's own H, which follow those, and z runs across the layers. Each near atom is given in one periodic image, so a bond may cross the cell's edge. An IAO charge is an atom's charge in our DFT code's intrinsic atomic orbitals.", "bonds_in_HSE06": {"broken": ["Si188–Cl283", "Si197–O284", "O284–H286"], "formed": ["Si188–O284", "Cl283–H286"]}, "reaction_energy_eV": {"HSE06": 0.09, "HISS": 0.04, "r²SCAN": 0.07, "r²SCAN+rVV10": 0.06, "RPBE": 0.1}, "paths": {"HSE06": {"distance_along_it_angstrom": [0.0, 2.81, 6.98, 9.51, 11.18, 14.41, 16.26], "uncorrected_energy_eV": [0.0, 0.32, 1.32, 0.98, 0.59, 0.01, 0.09], "lengths_angstrom": {"Si188–Cl283": [2.02, 2.01, 2.07, 2.24, 3.04, 3.54, 3.45], "Si188–O284": [5.45, 5.0, 2.63, 1.78, 1.63, 1.61, 1.61], "Si197–O284": [2.12, 2.92, 4.72, 4.81, 4.97, 4.94, 4.93], "Cl283–H286": [2.84, 3.06, 2.73, 2.13, 1.3, 1.29, 1.29], "O284–H286": [0.96, 0.96, 0.97, 0.98, 1.68, 3.24, 3.73]}}, "r²SCAN": {"distance_along_it_angstrom": [0.0, 3.19, 6.87, 8.96, 11.78, 14.32, 16.47], "uncorrected_energy_eV": [0.0, 0.41, 1.32, 1.08, 0.36, 0.01, 0.07], "lengths_angstrom": {"Si188–Cl283": [2.03, 2.02, 2.08, 2.23, 3.08, 3.54, 3.44], "Si188–O284": [5.42, 4.85, 2.61, 1.83, 1.62, 1.6, 1.61], "Cl283–H286": [2.83, 2.84, 2.73, 2.12, 1.29, 1.29, 1.29], "O284–H286": [0.96, 0.96, 0.97, 0.98, 1.94, 3.34, 3.73]}}}, "hydrogen's_vibrations_in_r²SCAN": {"moving_atoms_with_all_others_held": ["H286"], "harmonic_modes_per_cm": {"start": [428, 1143, 3672], "top": [632, 1240, 3516], "end": [362, 425, 2730]}, "note": "The top's unstable mode needs atoms that are held here, so it isn't among these, and the top's zero-point term keeps a mode too many.", "zero_point_energy_to_add_eV": {"barrier": {"H": 0.009, "D": 0.006}, "reverse_barrier": {"H": 0.116, "D": 0.082}, "reaction_energy": {"H": -0.107, "D": -0.076}}}, "electrons_in_HSE06": {"gap of 4H-SiC, eV": 3.13, "start": {"iao_charges": {"Cl283": -0.29, "O284": -0.69, "H285": 0.41, "H286": 0.41, "Si188": 1.66}}, "top": {"iao_charges": {"Cl283": -0.3, "O284": -0.76, "H285": 0.39, "H286": 0.38, "Si188": 1.66}, "localised orbitals over the valence edge of 4H-SiC": [{"eV": -1.57, "spin": "both", "filling": 1.0, "largest_shares": {"Cl283": 0.21, "O284": 0.1, "O276": 0.03}}]}, "end": {"iao_charges": {"Cl283": -0.22, "O284": -0.84, "H285": 0.42, "H286": 0.23, "Si188": 1.81}}}, "ends_in_HSE06": {"start": [{"atom": "Cl283", "bonds_angstrom": {"Si188": 2.025}}, {"atom": "O284", "bonds_angstrom": {"H286": 0.961, "H285": 0.967, "Si197": 2.121}, "bond_angles_degrees": [108.1, 108.1, 118.6]}, {"atom": "H285", "bonds_angstrom": {"O284": 0.967}}, {"atom": "H286", "bonds_angstrom": {"O284": 0.961}}, {"atom": "Si188", "bonds_angstrom": {"O274": 1.593, "O276": 1.605, "O224": 1.644, "Cl283": 2.025}, "bond_angles_degrees": [104.5, 107.9, 108.8, 109.9, 111.6, 113.8]}], "end": [{"atom": "Cl283", "bonds_angstrom": {"H286": 1.288}}, {"atom": "O284", "bonds_angstrom": {"H285": 0.956, "Si188": 1.611}, "bond_angles_degrees": [116.2]}, {"atom": "H285", "bonds_angstrom": {"O284": 0.956}}, {"atom": "H286", "bonds_angstrom": {"Cl283": 1.288}}, {"atom": "Si188", "bonds_angstrom": {"O274": 1.605, "O276": 1.607, "O284": 1.611, "O224": 1.652}, "bond_angles_degrees": [106.3, 106.4, 108.7, 110.0, 110.4, 114.8]}]}, "near_atoms_in_HSE06_angstrom": {"start": {"H286": [-0.42, 2.36, 0.97], "O284": [-0.16, 3.09, 1.54], "H285": [0.43, 2.75, 2.22], "O259": [-0.86, -1.25, 0.83], "Cl283": [1.4, 0.39, 0.06], "O274": [2.23, -2.42, -0.61], "Si188": [2.7, -0.91, -0.79], "O231": [-2.17, 0.85, 1.69], "O248": [0.62, -1.3, -2.7], "O224": [3.0, -0.61, -2.38], "O235": [1.29, 2.44, -2.33], "Si199": [1.29, -3.72, -0.85], "Si205": [1.94, -0.94, -3.56], "O254": [1.72, 3.79, -0.14], "Si218": [2.38, 3.27, -1.49], "O276": [4.06, -0.72, 0.04], "O245": [3.57, 2.24, -1.14], "Si208": [-3.04, 1.8, 2.68], "Si195": [0.44, -0.65, 4.54], "O249": [1.83, 0.18, 4.24], "O255": [0.9, -2.12, 4.16], "O239": [-0.72, 4.89, -0.08], "O228": [0.69, 2.36, 4.18], "O273": [-2.1, 2.1, 3.97], "Si197": [0.76, 4.79, 0.66], "O252": [1.38, 4.81, 2.19], "Si196": [2.08, 1.7, 4.76], "Si209": [-0.81, 2.74, 4.7], "Si203": [5.53, -0.78, -0.64], "O263": [2.0, -4.24, 3.75], "O237": [-0.85, 4.29, 4.28], "H184": [3.02, -1.33, 5.6], "O240": [4.15, -4.87, 2.13], "O242": [-5.5, -1.36, 4.04]}, "top, those over 0.1 Å from the start": {"H286": [0.0, 0.0, 0.0], "O284": [0.41, 0.44, -0.76], "H285": [0.67, 1.3, -0.44], "Cl283": [2.5, 0.44, 1.03], "O274": [1.8, -2.14, -0.42], "Si188": [2.7, -0.84, -0.59], "O248": [0.54, -1.4, -2.81], "O224": [2.82, -0.47, -2.2], "Si199": [1.2, -3.54, -0.91], "O276": [4.18, -1.32, -0.17], "O245": [3.55, 2.34, -1.13], "O239": [-0.74, 4.79, 0.07], "Si197": [0.8, 4.95, 0.57], "O252": [1.26, 4.86, 2.12], "Si203": [5.62, -0.92, -0.73], "O240": [4.08, -4.9, 2.05]}, "end, those over 0.1 Å from the start": {"H286": [2.79, -0.91, 3.04], "O284": [1.51, 0.15, -0.3], "H285": [1.78, 0.95, 0.14], "Cl283": [3.22, -1.89, 2.33], "O274": [2.31, -2.33, -0.76], "Si188": [2.69, -0.78, -0.89], "O224": [3.04, -0.52, -2.49], "Si199": [1.35, -3.59, -0.97], "O276": [4.05, -0.51, -0.09], "O239": [-0.68, 4.85, 0.04], "Si197": [0.86, 4.96, 0.55], "O252": [1.3, 4.87, 2.1], "O263": [1.96, -4.31, 3.8]}}, "run_times": ["r²SCAN relaxation in our DFT code (282 atoms): 48 s on 16 vCPUs (AMD EPYC).", "r²SCAN single point with a search for lower states in our DFT code, 5 runs (282 to 285 atoms): 100 to 350 s each on 16 vCPUs (AMD EPYC, Intel Xeon).", "sketches of the reaction's routes from a model of springs: 5 s on 2 vCPUs (AMD EPYC).", "searches for saddles and their ends with a learned potential, and not DFT (285 atoms): 107 s on one shared H100.", "r²SCAN single point in our DFT code, 4 runs (285 atoms): 37 to 90 s each on 16 vCPUs (AMD EPYC, Intel Xeon).", "r²SCAN relaxation of a reaction's end in our DFT code, 9 runs (282 to 285 atoms): 66 to 262 s each on 16 vCPUs (AMD EPYC, Intel Xeon).", "r²SCAN elastic band in our DFT code (285 atoms): 2,503 s on 16 vCPUs (Intel Xeon).", "HSE06 relaxation in our DFT code (282 atoms): 221 s on 16 vCPUs (AMD EPYC).", "HSE06 single point with a search for lower states in our DFT code (282 atoms): 29 s on one H200.", "HSE06 relaxation of a reaction's end in our DFT code, 3 runs (282 to 285 atoms): 297 to 1,276 s each on 16 vCPUs (AMD EPYC, Intel Xeon, Intel Xeon 6975P-C).", "HSE06 elastic band in our DFT code (285 atoms): 148 s on one H100.", "HSE06 single point with a search for lower states in our DFT code, 2 runs (285 atoms): 32 to 33 s each on one H100.", "HSE06 single point with a search for lower states in our DFT code, 2 runs (282 to 285 atoms): 816 to 908 s each on 32 vCPUs (AMD EPYC, Intel Xeon).", "HISS single point with a search for lower states in our DFT code, 3 runs (285 atoms): 47 to 50 s each on one H100.", "HISS single point with a search for lower states in our DFT code (282 atoms): 53 s on one H200.", "HISS single point with a search for lower states in our DFT code (282 atoms): 790 s on 32 vCPUs (AMD EPYC).", "RPBE single point with a search for lower states in our DFT code, 5 runs (282 to 285 atoms): 81 to 166 s each on 16 vCPUs (AMD EPYC, AMD EPYC 9755, Intel Xeon).", "r²SCAN+rVV10 single point with a search for lower states in our DFT code, 5 runs (282 to 285 atoms): 80 to 227 s each on 16 vCPUs (AMD EPYC, Intel Xeon, Intel Xeon Platinum 8488C).", "r²SCAN displacements of hydrogen in our DFT code, 3 runs (285 atoms): 195 to 270 s each on 16 vCPUs (AMD EPYC, Intel Xeon)."]}